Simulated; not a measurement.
{"formula": "TiV5Ir2", "space_group": "P-4m2", "property": "Bader charges", "method": {"name": "r²SCAN, with Bader's analysis of the density", "program": "our DFT code", "known_error": "In our tests on over 100 crystals, our DFT code's and VASP's mean charges of an element differed by 0.01 e in the median, and by about 0.3 e at most, in perchlorates, where our DFT code's match a calculation with all the electrons."}, "notes": ["Sites are numbered by element in the order of the structure's list, and are given only where an element's atoms differ by 0.05 e or more.", "A Bader charge is not an oxidation state: in a salt it's usually smaller, and in an alloy it also counts how the atoms share the space.", "Our own script averages the atoms' charges, and gives any maximum of the density on a bond between two like atoms of a non-metal or metalloid to those atoms.", "Electrons between the atoms, as in an electride, count as an atom's unless the density has a maximum there.", "The values leave out spin–orbit coupling."], "structure": {"cell": {"a": 4.788, "c": 4.802}, "sites": [["Ti", "1a", 0, 0, 0], ["V", "1d", 0, 0, 0.5], ["V", "4k", 0.2515, 0.5, 0.2485], ["Ir", "2g", 0, 0.5, 0.7458]], "relaxed_in": "r²SCAN", "starting_structure": "a calculated one from the Open Quantum Materials Database"}, "values": {"mean_charges_e": {"Ti": 1.21, "V": 0.75, "Ir": -2.48}, "charges_of_unlike_sites_e": {"V1": 0.7, "V2": 0.76}, "mean_basin_volumes_Å3": {"Ti": 9.5, "V": 10.8, "Ir": 23.3}}, "ground_state": {"method": "r²SCAN", "program": "our DFT code", "energy_above_hull_meV_per_atom": 20, "magnetic_order": "none"}, "run_times": {"this_property": ["Our DFT code, r²SCAN single point with Bader charges (8 atoms, 810 k-points): 37 s on 4 vCPUs (AMD EPYC)."]}}